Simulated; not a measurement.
{"formula": "CuHg2GaSe4", "space_group": "I-4", "property": "Bader charges", "method": {"name": "r²SCAN+rVV10, with Bader's analysis of the density", "program": "our DFT code", "known_error": "In our tests on over 100 crystals, our DFT code's and VASP's mean charges of an element differed by 0.01 e in the median, and by about 0.3 e at most, in perchlorates, where our DFT code's match a calculation with all the electrons."}, "notes": ["A Bader charge is not an oxidation state: in a salt it's usually smaller, and in an alloy it also counts how the atoms share the space.", "Our own script averages the atoms' charges, and gives any maximum of the density on a bond between two like atoms of a non-metal or metalloid to those atoms.", "Electrons between the atoms, as in an electride, count as an atom's unless the density has a maximum there.", "The values leave out spin–orbit coupling.", "The remaining notes are on the crystal's structure and ground state.", "r²SCAN+rVV10 puts Cu's and Ag's filled d levels too high, so such a compound's gap is typically 0.6 to 1.1 eV too narrow, and can close."], "structure": {"cell": {"a": 5.9, "c": 11.474}, "sites": [["Cu", "2a", 0, 0, 0], ["Hg", "2b", 0, 0, 0.5], ["Hg", "2c", 0, 0.5, 0.25], ["Ga", "2d", 0, 0.5, 0.75], ["Se", "8g", 0.2115, 0.2487, 0.8768]], "relaxed_in": "r²SCAN+rVV10", "starting_structure": "a calculated one from the Alexandria database"}, "values": {"mean_charges_e": {"Cu": 0.43, "Hg": 0.42, "Ga": 1.06, "Se": -0.58}, "mean_basin_volumes_Å3": {"Cu": 15.2, "Hg": 26.4, "Ga": 14.9, "Se": 29.2}}, "ground_state": {"method": "r²SCAN+rVV10", "program": "our DFT code", "energy_above_hull_meV_per_atom": 10, "magnetic_order": "none"}, "run_times": {"this_property": ["Our DFT code, r²SCAN+rVV10 single point with Bader charges (8 atoms, 432 k-points): 37 s on 4 vCPUs (AMD EPYC)."]}}